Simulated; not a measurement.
{"formula": "Fr2TcCl6", "space_group": "Fm-3m", "property": "band gap", "method": {"name": "HSE06, without phonons or spin–orbit coupling", "program": "dft", "known_error": "In our one test on a magnet of a 4d or 5d metal HSE06's gap was about 2 eV wider than the measured one, and in 44 magnetic insulators of 3d metals it missed by 0.7 eV on average."}, "notes": ["Whether the gap is direct is judged in the zone of the magnetic cell, which is twice as large as the crystal's primitive cell and folds its bands.", "Excitations within a partly filled d shell can absorb light far below this gap.", "Spin–orbit coupling, which is left out, may change this gap.", "The remaining notes are on the crystal's structure and ground state.", "Nearly all the compounds of Fr from which the hull is built are copies of like elements' compounds, so a missing competing phase is likelier than usual.", "r²SCAN+rVV10 can choose the wrong magnetic order, or give one to a crystal that really has none."], "values": {"band_gap_eV": 3.31, "gap_type": "indirect", "least_direct_gap_eV": 3.34, "band_gap_with_spin_orbit_eV": null}, "structure": {"cell": {"a": 10.322}, "sites": [["Fr", "8c", 0.25, 0.25, 0.25], ["Tc", "4a", 0, 0, 0], ["Cl", "24e", 0.2296, 0, 0]], "relaxed_in": "r²SCAN+rVV10", "starting_structure": "a guess, made by putting other elements into another crystal's structure, with its cell estimated from like compounds, by learned potentials and a fit to DFT's volumes"}, "ground_state": {"method": "r²SCAN+rVV10", "program": "dft", "energy_above_hull_meV_per_atom": 0, "band_gap_eV": 2.11, "band_gap_with_spin_orbit_eV": 2.1, "magnetic_order": "antiferromagnetic"}, "notes_on_the_results": {"notes": ["HSE06 with spin–orbit coupling isn't set up here for magnets. The change that the coupling makes in r²SCAN+rVV10 would leave a gap of 3.30 eV, but what it does to this partly filled shell there needn't hold in HSE06."]}, "run_times": {"this_property": ["HSE06 single point with band energies (18 atoms, 8 k-points, bands at 5 k-points, spin-polarised): 28 s on 32 vCPUs (Intel Xeon)."]}}